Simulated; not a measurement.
{"title": "Diffusion of Ir through NiAl, by Al vacancies", "series": ["Guests in NiAl, on the Al site", "Ir in intermetallic compounds, on a host atom's site"], "method": "Plane-wave PAW DFT in our DFT code, in a neutral periodic cell of the ideal crystal, of fixed size, at 0 K, with no zero-point energy or spin–orbit coupling. The learned potential PET-OMat-S 1.0 proposed starting structures, and gives none of the values. r²SCAN relaxed them with quicker settings: a 2×2×2 k-mesh, a smearing of 0.2 eV, coarser grids, larger cores for a host's late metals, and plane waves that fade out around 390 eV. r²SCAN's energies are single points at those structures, on a 6×6×6 mesh (interpolated from a coarser one) with that cutoff at 570 eV and a search for lower electronic and magnetic states, and are extrapolated from a smearing of 0.1 eV to none. PBEsol, RPBE and optB86b-vdW gave single points on the coarse mesh, with spin only where r²SCAN has moments and with those structures stretched to each one's own lattice, and take r²SCAN's correction for the mesh.", "search": "The potential found 14 forms and tried 75 paths between them. r²SCAN then made 20 relaxations, screened the saddles that could matter by single points, and made 7 climbing-image elastic bands, from bent starts. No saddle's vibrations were calculated. The search allows one vacancy, within 5.2 Å of the guest, and at most one host atom on a wrong site, so it leaves out clusters of vacancies. This is diffusion through the perfect lattice, while in a real film grain boundaries are often much faster.", "definitions": "The migration barrier is the highest saddle of the lowest path found on which the guest can travel without end, over the defect's lowest form. The pair has to travel as a whole, so the vacancy must also get round the guest, or leave it and come back. A binding energy is positive where the two attract. The activation energies are the highest saddle over the lone guest on its site, with and without the cost of making the vacancy, and hold at low temperature while few guests are paired. But where a vacancy costs less than the binding energy, most guests on these sites are paired in equilibrium, so the one with equilibrium vacancies counts from the pair, and equals the migration barrier. Clusters aren't allowed for. A guest that prefers another sort of site has to pay that difference too. A removed host atom goes to a reservoir at either of two limits. Each is where the host meets that pure element (face-centred cubic Ni; face-centred cubic Al) or, if that comes first, where the other element's vacancies cost nothing. Each method has its own limits, which are named as in r²SCAN. These are outer bounds, which ignore antisites, the host's other compounds and any that the guest would form. A relaxation volume is by how much the defect would swell a free crystal, and directions are on the conventional cell's three axes.", "known_errors": "Against measurements, the main method's activation energies with equilibrium vacancies, taken at a pure element's chemical potential or midway between the two and not at these records' narrower limits, were 51% off on average (2.25 eV, and at worst 101% too high, for Mo in MoSi₂) for 10 cases in TiC, ZrC, NbC, NiAl, MoSi₂, TiSi₂, CoSi₂ and TiN, and 9 were too high. That misses our mark for the values. The other functionals erred alike. The cell's size and the search's limits explain a part. The rest, which wasn't tested, is probably that real samples are off stoichiometry, and diffuse by clusters of defects or along boundaries. So diffusion in a real film may be many decades faster. The barrier wasn't checked apart from the other terms. In tests, a final mesh 1.6 times as dense moved 9 barriers by 0.01 eV on average (0.4% of their size, and 0.03 eV at most), and 21 vacancies' formation energies by 0.03 eV on average (1.4% of their size, and 0.13 eV at most). Cells of twice the size moved 14 barriers by 0.09 eV on average (3.0% of their size, and 0.39 eV at most), and 12 vacancies' formation energies by 0.07 eV on average (2.3% of their size, and 0.29 eV at most). VASP in our DFT code's place moved 7 barriers by 0.01 eV on average (0.3% of their size, and 0.02 eV at most), and 4 vacancies' formation energies by 0.01 eV on average (0.3% of their size, and 0.02 eV at most). The search can miss a lower path or form. Of 53 routes that a test searched again, twice as hard and with other potentials, 4 ended with a saddle or a resting form over 0.1 eV lower, and 2 with one that much higher, by up to 23% of the barrier. Binding energies are less sure in proportion. The denser mesh moved 7 of them by 0.03 eV on average (9% of their size, and 0.06 eV at most), and the larger cells moved 10 by 0.04 eV (10%, and 0.14 eV at most).", "doubts": ["Some of these results are doubtful; see the notes after them."], "host": {"name": "NiAl", "structure": "CsCl type", "space_group": "Pm-3m (221)", "r²SCAN lattice constants, Å": [2.864, 2.864, 2.864], "r²SCAN bulk modulus, GPa": 176, "supercell": "108 sites, at least 12.15 Å from their images", "formation energy, eV per atom": {"r²SCAN": -0.67, "PBEsol": -0.67, "RPBE": -0.64, "optB86b-vdW": -0.66}, "r²SCAN mean Bader charges, e": {"Ni": -1.94, "Al": 1.94}, "r²SCAN chemical potentials, in eV from the pure elements'": {"Ni-rich": {"Ni": 0.0, "Al": -1.35}, "Al-rich (where Ni vacancies cost nothing)": {"Ni": -1.06, "Al": -0.29}}}, "values": {"migration barrier, eV": {"r²SCAN": 2.35, "PBEsol": 2.24, "RPBE": 1.99, "optB86b-vdW": 2.07}, "vacancy's formation energy, eV": {"against pure Al": {"r²SCAN": 2.3, "PBEsol": 2.22, "RPBE": 2.09, "optB86b-vdW": 2.13}, "Ni-rich": {"r²SCAN": 0.96, "PBEsol": 0.88, "RPBE": 0.81, "optB86b-vdW": 0.82}, "Al-rich (where Ni vacancies cost nothing)": {"r²SCAN": 2.01, "PBEsol": 2.0, "RPBE": 1.85, "optB86b-vdW": 1.88}}, "activation energy with equilibrium vacancies, eV": {"Ni-rich": {"PBEsol": 2.77, "RPBE": 2.43, "optB86b-vdW": 2.53}, "Al-rich (where Ni vacancies cost nothing)": {"PBEsol": 3.88, "RPBE": 3.47, "optB86b-vdW": 3.59}}, "the lone vacancy": "It rebuilds itself, which gains 0.47 eV in r²SCAN with the quicker settings. Empty or shared site: Ni. An atom of Ni stands on a site of Al.", "the path's highest hop that moves the guest": {"in which": "the guest moves 2.31 Å", "its top over the lowest pair, eV": {"r²SCAN": 1.29, "PBEsol": 1.31, "RPBE": 1.1, "optB86b-vdW": 1.18}}, "directions": "That barrier is for travel in all three dimensions."}, "rates": {"about": "Each is log₁₀ of a rate in s⁻¹, as ν exp(−E/kT) with that functional's energy. ν is 6 THz, the frequency in a sine-shaped well of the limiting hop's r²SCAN height, length and mass. That leaves out the entropy and the number of equivalent hops, which can add two or more decades, and an error of 0.1 eV is 0.75 decades at 400 °C.", "one pair's passages over the highest saddle": {"100 °C": {"r²SCAN": -19.0, "PBEsol": -17.5, "RPBE": -14.1, "optB86b-vdW": -15.2}, "400 °C": {"r²SCAN": -4.8, "PBEsol": -4.0, "RPBE": -2.1, "optB86b-vdW": -2.7}, "800 °C": {"r²SCAN": 1.7, "PBEsol": 2.3, "RPBE": 3.4, "optB86b-vdW": 3.0}}}, "the lowest form, in r²SCAN": {"form": "The guest is on a site of Ni, 0.03 Å from its centre. Empty or shared site: Al (2.5 Å from the guest). An atom of Ni (2.6 Å from the guest) stands on a site of Al.", "guest's nearest atoms' distances, Å": {"Al": [2.48, 2.48, 2.49, 2.5, 2.53, 2.53], "Ni": [2.57, 2.81, 2.85, 2.85, 2.87, 2.87, 2.89]}, "guest's Bader charge, e": -2.87, "guest's Bader volume, Å³": 25.8, "guest's moment, μB": 0.0, "relaxation volume, Å³": -4.8, "atoms around the guest (x y z from it, Å)": "Al 1.45 1.44 -1.42; Al -1.42 1.44 1.44; Al 1.45 -1.42 1.45; Al -1.44 -1.44 -1.44; Al -1.45 -1.47 1.45; Al 1.45 -1.47 -1.45; Ni 1.49 1.47 1.49; Ni -0.02 2.81 -0.02; Ni 0.00 0.00 -2.85; Ni -2.85 -0.01 -0.01; Ni -0.01 -0.02 2.87; Ni 2.87 -0.02 -0.01; Ni 0.00 -2.89 0.00"}, "the highest saddle, in r²SCAN": {"on a hop in which": "an atom of Al moves 2.83 Å", "that atom's nearest atoms' distances, Å": {"Ni": [2.26, 2.26, 2.32, 2.32], "Al": [2.91]}, "guest's nearest atoms' distances, Å": {"Ni": [2.53, 2.53, 2.56, 2.56, 2.58, 2.58, 2.62, 2.62], "Al": [2.64, 2.76, 2.84, 2.86, 2.86, 3.03]}, "guest's Bader charge, e": -1.36, "guest's Bader volume, Å³": 19.9, "guest's moment, μB": 0.0, "relaxation volume, Å³": 1.1, "atoms around the guest (x y z from it, Å)": "Ni 1.50 -1.42 -1.46; Ni 1.50 1.42 -1.46; Ni 1.25 -1.76 1.37; Ni 1.26 1.76 1.37; Ni -1.48 1.57 1.42; Ni -1.48 -1.57 1.42; Ni -1.52 1.45 -1.58; Ni -1.52 -1.45 -1.58; Al 0.03 0.00 2.64; Al -2.76 0.00 -0.05; Al 0.01 0.00 -2.84; Al -0.07 2.85 -0.16; Al -0.08 -2.86 -0.16; Al 2.67 -0.01 1.42"}, "path": {"about": "Energies here are r²SCAN's with the quicker settings, over form A, which is the lowest with the final ones. These hops can be repeated without end, and each round advances the guest by 4.05 Å along [0 1 -1] on average.", "forms": {"A": {"energy, eV": 0.0, "form": "The guest is on a site of Ni, 0.03 Å from its centre. Empty or shared site: Al (2.5 Å from the guest). An atom of Ni (2.6 Å from the guest) stands on a site of Al."}, "B": {"energy, eV": 0.09, "form": "The guest is on a site of Ni, 0.01 Å from its centre. Empty or shared site: Al (2.5 Å from the guest). An atom of Ni (2.6 Å from the guest) stands on a site of Al."}, "C": {"energy, eV": 0.04, "form": "The guest is on a site of Al, 0.14 Å from its centre. Empty or shared site: Ni (2.3 Å from the guest). An atom of Ni (3.8 Å from the guest) stands on a site of Al."}, "D": {"energy, eV": 0.78, "form": "The guest is on a site of Al, 0.03 Å from its centre. Empty site: Al (4.0 Å from the guest)."}, "E": {"energy, eV": 0.92, "form": "The guest is on a site of Al, 0.09 Å from its centre. Empty site: Al (3.0 Å from the guest)."}}, "hops": [{"from": "A", "to": "B", "in which": "an atom of Al moves 2.84 Å", "top, eV": 1.72}, {"from": "B", "to": "A", "in which": "an atom of Al moves 2.84 Å", "top, eV": 1.72}, {"from": "A", "to": "C", "in which": "the guest moves 2.31 Å", "top, eV": 1.3}, {"from": "C", "to": "D", "in which": "an atom of Ni moves 2.25 Å", "top, eV": 1.01}, {"from": "D", "to": "E", "in which": "an atom of Al moves 2.83 Å", "top, eV": 2.36}, {"from": "E", "to": "D", "in which": "an atom of Al moves 2.83 Å", "top, eV": 2.36}, {"from": "D", "to": "C", "in which": "an atom of Ni moves 2.25 Å", "top, eV": 1.01}, {"from": "C", "to": "A", "in which": "the guest moves 2.31 Å", "top, eV": 1.3}]}, "notes_on_the_results": {"doubts": ["With the quicker settings r²SCAN also found a structure 0.29 eV under the lowest pair, in which two or more host atoms are on wrong sites. It isn't counted.", "A host atom's hop limits the path, and atoms can take wrong sites well under its top. Cycles with two host atoms on wrong sites weren't tried, so the barrier is an upper bound."]}, "run_times": ["r²SCAN relaxation of the perfect supercell, in our DFT code (108 atoms): 32 s on 16 vCPUs (AMD EPYC).", "r²SCAN single points at the full cutoff, on the fine mesh with a search for lower electronic states, and on the coarse mesh, in our DFT code, 5 runs (107 to 108 atoms): 547 to 6,061 s each on 32 vCPUs (AMD EPYC, Intel Xeon).", "single points in PBEsol, RPBE, optB86b-vdW, in our DFT code, 4 runs (107 to 108 atoms): 159 to 1,675 s each on 8 vCPUs (AMD EPYC, Intel Xeon).", "relaxations of a reference crystal or molecule in each functional, in our DFT code, 8 runs (1 to 2 atoms): 6 to 22 s each on 8 vCPUs (AMD EPYC).", "a search for forms and paths with the learned potential PET-OMat-S 1.0, which only proposes structures (107 atoms): 1,014 s on 8 vCPUs (AMD EPYC).", "a stretch of the search for the lowest path, which is many r²SCAN relaxations and elastic bands, in our DFT code (107 atoms): 1,973 s on 16 vCPUs (AMD EPYC).", "r²SCAN single points at the full cutoff, on the fine mesh with a search for lower electronic states, and on the coarse mesh, in our DFT code, 3 runs (107 atoms): 1,359 to 1,702 s each on 16 vCPUs (AMD EPYC).", "a search for single sites' forms with the learned potential PET-OMat-S 1.0, which only proposes structures, 2 runs (107 to 108 atoms): 101 to 195 s each on 4 vCPUs (AMD EPYC).", "r²SCAN relaxations of one site, in our DFT code, 2 runs (107 to 108 atoms): 54 to 135 s each on 8 vCPUs (AMD EPYC)."]}